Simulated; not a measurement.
{"material": "P6₃22 Ni₃N(0001) on P4₂/mnm CoGa₃(111)", "family": "joints between two conductors", "design": {"substrate": "CoGa3", "film": "Ni3N", "fit": 1}, "method": "One abrupt interface between two stoichiometric slabs in vacuum, at 0 K, with the film strained to the substrate. Each crystal was relaxed beforehand in r²SCAN+rVV10 in VASP. The learned potential PET-MAD ranked its faces and endings, and with D3 chose the arrangement, and but for a ferromagnet set the film's thinning and inner displacements and each slab's far face, which DFT holds as they are. r²SCAN+rVV10 in our DFT code (PAW, 480 eV, dipole correction) relaxed up to 6 Å on each side of the interface, and the same atoms of each slab alone, for up to three pairs of endings. The values are those of the pair with the highest work of separation less what its two cuts cost in the potential.", "check_against_measurements": {"summary": "The works were compared with published values for 30 pairs. The 6 pairs of solid elements, whose values rest on estimated surface energies, were 0.27 J/m² off (root mean square), but the 24 of a metal on a carbide, nitride or boride, mostly measured as liquid drops and then raised by 28% (the median by which the solid metals' calculated surface energies exceed their liquids' measured surface tensions), were 1.3 J/m² too high on average, and their differences hardly beat predicting none (1.15 against 1.26 J/m²). The work functions of 41 faces, nearly all of elements, were 0.31 eV off, and 0.11 eV too low on average. Works between other compounds, and the distance, are unchecked. About a fifth of the library was added after this comparison: most of its magnets, ordered alloys and semimetals, every crystal of over 24 atoms, and those with Pr, Nd or a noble gas.", "properties": {"work of separation": {"bar": "missed, with an error in a change of 1.18 J/m², against a bar of 0.45 and 1.44 for predicting no change", "least_change_taken_as_resolved": "1.45 J/m²"}, "contact potential": {"bar": "missed, with an error in a change of 0.41 eV, against a bar of 0.30 and 0.82 for predicting no change", "least_change_taken_as_resolved": "0.45 eV"}}}, "known_limit": "Where a line on other endings gives only their values, their warnings weren't printed. Such an ending may have a field, charge in its bands, next to no gap or rearranged atoms, as about half of those in a test of junctions did.", "warnings": ["Nothing tests whether the two crystals would react, or whether this interface could be grown. Other faces, endings or oxygen contents can give very different values."], "substrate": {"formula": "CoGa3", "space_group": "P4_2/mnm", "lattice_lengths_A": [6.161, 6.161, 6.355], "face": "(111)", "cells_in_the_ending": 1, "outer_planes_before_relaxing": "Ga₃, Ga at 0.3 Å, CoGa₂ at 1.1 Å, Co₂Ga₃ at 1.9 Å", "bare_work_function_eV": 4.43}, "film": {"formula": "Ni3N", "space_group": "P6_322", "lattice_lengths_A": [4.57, 4.57, 4.228], "face": "(0001)", "cells_in_the_ending": 1, "outer_planes_before_relaxing": "Ni₃, N at 1.1 Å, Ni₃ at 2.1 Å", "bare_work_function_eV": 5.48}, "fit": "4 cells of Ni₃N(0001) on 1 of CoGa₃(111), with [2-1-10] along [1-10], in 67.1 Å² and 160 atoms; the film is strained by −2.7% and −4.7% in the plane and +4.8% along its normal", "values": {"work_of_separation_J_per_m2": 3.39, "shortest_distance_across_A": 2.23, "contact_potential_eV": 1.04}, "standard_errors": {"work_of_separation_J_per_m2": 0.04, "contact_potential_eV": 0.1, "shortest_distance_across_A": 0.02}, "definitions": {"work_of_separation_J_per_m2": "The energy to part the interface into two relaxed slabs, with the film still strained.", "shortest_distance_across_A": "The shortest distance between an atom of the substrate and one of the film.", "contact_potential_eV": "The film's work function less the substrate's, on the bare faces that join.", "standard_errors": "Rough allowances for tied endings, a field in a slab or charge in r²SCAN's bands. They aren't statistical, and leave out the method's own error."}, "search": ["the learned potential PET-MAD, with D3's dispersion, relaxed 128 placings of 6 pairs of endings, and has a work of separation of 3.51 J/m² for this one", "CoGa₃ ends, before relaxing and in one cell of its face, in Ga₃, Ga at 0.3 Å, CoGa₂ at 1.1 Å, Co₂Ga₃ at 1.9 Å", "Ni₃N ends, before relaxing and in one cell of its face, in Ni₃, N at 1.1 Å, Ni₃ at 2.1 Å"], "other_endings": ["in the same DFT with CoGa₃ ending in CoGa₂, Co₂Ga₃ at 0.9 Å, Ga at 1.1 Å, CoGa₂ at 1.8 Å, which ranks 0.08 J/m² behind: contact potential +0.84 eV and work of separation 3.32 J/m²", "in the same DFT with CoGa₃ ending in Ga₂, CoGa₂ at 1.0 Å, Co₂Ga₃ at 1.8 Å, Ga at 2.0 Å, which ranks 0.11 J/m² behind: contact potential +0.98 eV and work of separation 3.35 J/m²", "another pair of endings ties with the first, in this ranking or in the potential's alone, so its values could have come first"], "bonding": "shortest distance across 2.23 Å (Ni–Ga, the film's atom first); contacts within 1.17 times their covalent radii and 0.7 Å of both atoms' shortest: Ni–Ga 31.3 per nm² at 2.23–2.75 Å, Ni–Co 3.0 per nm² at 2.52–2.73 Å", "structure": {"cell_A": [[8.713, 0.0, 0.0], [4.356, 7.705, 0.0], [0.0, 0.0, 40.32]], "symbols": "Ga Ga Co Ga Co Co Ga Ga Ga Co Ga Ga Ga Ga Ga Ga Ga Ga Co Ga Co Co Ga Ga Ga Co Ga Ga Ga Ga Ga Ga Ga Ga Co Ga Co Co Ga Ga Ga Co Ga Ga Ga Ga Ga Ga Ga Ga Co Ga Co Co Ga Ga Ga Co Ga Ga Ga Ga Ga Ga N Ni Ni Ni N Ni Ni Ni N Ni Ni Ni N Ni Ni Ni N Ni Ni Ni N Ni Ni Ni N Ni Ni Ni N Ni Ni Ni N Ni Ni Ni N Ni Ni Ni N Ni Ni Ni N Ni Ni Ni N Ni Ni Ni N Ni Ni Ni N Ni Ni Ni N Ni Ni Ni N Ni Ni Ni N Ni Ni Ni N Ni Ni Ni N Ni Ni Ni N Ni Ni Ni N Ni Ni Ni N Ni Ni Ni N Ni Ni Ni", "substrate_atoms": 64, "positions_from_the_learned_potential_A": [[5.74, 3.4, 6.7], [2.98, 3.41, 6.71], [4.36, 1.48, 6.87], [8.71, 6.75, 7.02], [9.99, 4.72, 7.61], [7.43, 4.72, 7.61], [6.59, 0.8, 7.15], [2.12, 0.8, 7.15], [8.72, 2.71, 7.47], [8.71, 0.44, 8.13], [11.73, 6.14, 8.2], [5.7, 6.13, 8.21], [4.35, 1.73, 9.11], [6.55, 3.49, 9.3], [2.16, 3.5, 9.31], [8.71, 5.34, 9.47], [1.37, 0.91, 10.04], [7.34, 0.91, 10.04], [4.36, 6.61, 10.37], [4.36, 4.31, 10.81], [5.71, 2.28, 11.09], [3.0, 2.28, 11.09], [6.53, 6.14, 11.02], [10.89, 6.14, 11.02], [4.36, 0.28, 11.33], [8.71, 5.69, 11.76], [7.39, 3.65, 11.99], [10.03, 3.65, 11.99], [4.36, 7.01, 12.7], [2.18, 1.07, 12.87], [6.53, 1.07, 12.87], [4.36, 2.84, 13.04], [10.03, 6.21, 13.75], [7.39, 6.21, 13.75], [8.71, 4.16, 13.98], [8.71, 1.87, 14.45], [5.71, 7.55, 14.67], [11.72, 7.55, 14.67], [2.18, 3.69, 14.67], [6.53, 3.69, 14.67], [4.34, 5.52, 14.87], [4.34, 3.21, 15.33], [2.99, 1.18, 15.72], [5.71, 1.21, 15.62], [8.72, 4.47, 16.29], [11.03, 6.37, 16.5], [6.44, 6.32, 16.47], [8.86, 0.41, 16.75], [5.59, 3.83, 17.27], [2.89, 3.56, 17.31], [4.41, 1.73, 17.59], [8.64, 7.12, 17.74], [10.04, 5.14, 18.1], [7.35, 5.09, 18.13], [6.88, 1.64, 18.04], [2.43, 1.4, 19.36], [8.93, 3.12, 19.07], [8.78, 0.73, 19.12], [11.26, 6.94, 19.37], [5.66, 6.46, 19.4], [5.01, 1.45, 19.83], [6.38, 3.95, 19.9], [2.66, 4.3, 19.82], [8.72, 5.7, 19.97], [0.15, 0.26, 33.62], [9.54, 6.67, 32.65], [0.88, 1.51, 32.64], [7.42, 0.28, 32.63], [11.03, 6.67, 31.54], [8.1, 1.54, 30.41], [3.78, 6.65, 30.4], [5.97, 0.27, 30.42], [8.85, 0.26, 29.32], [9.56, 6.65, 28.22], [0.89, 1.54, 28.22], [7.38, 0.27, 28.21], [11.03, 6.67, 27.11], [8.09, 1.55, 26.0], [3.78, 6.66, 25.98], [5.97, 0.29, 26.03], [8.85, 0.28, 24.89], [9.62, 6.65, 23.85], [0.88, 1.52, 23.73], [7.41, 0.31, 23.74], [11.13, 6.67, 22.67], [8.1, 1.55, 21.43], [3.78, 6.66, 21.38], [5.97, 0.21, 21.57], [4.51, 0.26, 33.62], [5.19, 6.67, 32.65], [5.24, 1.51, 32.64], [3.06, 0.28, 32.63], [6.67, 6.67, 31.54], [3.74, 1.54, 30.41], [8.13, 6.65, 30.4], [1.61, 0.27, 30.42], [4.49, 0.26, 29.32], [5.21, 6.65, 28.22], [5.24, 1.54, 28.22], [3.02, 0.27, 28.21], [6.67, 6.67, 27.11], [3.74, 1.53, 26.02], [8.15, 6.63, 26.01], [1.59, 0.28, 26.02], [4.5, 0.23, 24.93], [5.17, 6.66, 23.82], [5.25, 1.5, 23.83], [3.0, 0.28, 23.86], [6.6, 6.76, 22.68], [3.63, 1.53, 21.69], [8.18, 6.8, 21.83], [1.56, 0.22, 21.38], [2.33, 4.11, 33.62], [7.37, 2.82, 32.65], [3.06, 5.36, 32.64], [9.6, 4.13, 32.63], [8.85, 2.82, 31.54], [10.27, 5.4, 30.41], [1.6, 2.79, 30.4], [8.15, 4.12, 30.42], [11.03, 4.11, 29.32], [7.39, 2.8, 28.22], [3.06, 5.39, 28.22], [9.56, 4.13, 28.21], [8.85, 2.82, 27.11], [10.27, 5.39, 26.02], [1.6, 2.78, 26.0], [8.15, 4.13, 26.02], [11.01, 4.11, 24.91], [7.41, 2.8, 23.78], [3.08, 5.39, 23.83], [9.56, 4.09, 23.77], [8.86, 2.76, 22.59], [10.3, 5.35, 21.73], [10.29, 2.8, 21.4], [8.09, 4.15, 21.68], [6.69, 4.11, 33.62], [3.01, 2.82, 32.65], [7.42, 5.36, 32.64], [5.24, 4.13, 32.63], [4.49, 2.82, 31.54], [5.92, 5.4, 30.41], [5.95, 2.79, 30.4], [3.79, 4.12, 30.42], [6.67, 4.11, 29.32], [3.03, 2.8, 28.22], [7.42, 5.39, 28.22], [5.2, 4.13, 28.21], [4.49, 2.82, 27.11], [5.92, 5.39, 26.01], [5.97, 2.8, 26.0], [3.78, 4.13, 26.02], [6.7, 4.11, 24.9], [2.99, 2.78, 23.85], [7.41, 5.41, 23.81], [5.21, 4.11, 23.83], [4.45, 2.78, 22.77], [5.9, 5.4, 21.69], [5.94, 2.68, 21.71], [3.84, 4.14, 21.72]], "relaxed_positions_A": [[5.74, 3.4, 6.7], [2.98, 3.41, 6.71], [4.36, 1.48, 6.87], [8.71, 6.75, 7.02], [9.99, 4.72, 7.61], [7.43, 4.72, 7.61], [6.59, 0.8, 7.15], [2.12, 0.8, 7.15], [8.72, 2.71, 7.47], [8.71, 0.44, 8.13], [11.73, 6.14, 8.2], [5.7, 6.13, 8.21], [4.35, 1.73, 9.11], [6.55, 3.49, 9.3], [2.16, 3.5, 9.31], [8.71, 5.34, 9.47], [1.37, 0.91, 10.04], [7.34, 0.91, 10.04], [4.36, 6.61, 10.37], [4.36, 4.31, 10.81], [5.71, 2.28, 11.09], [3.0, 2.28, 11.09], [6.53, 6.14, 11.02], [10.89, 6.14, 11.02], [4.36, 0.28, 11.33], [8.71, 5.69, 11.76], [7.39, 3.65, 11.99], [10.03, 3.65, 11.99], [4.36, 7.01, 12.7], [2.18, 1.07, 12.87], [6.53, 1.07, 12.87], [4.36, 2.84, 13.04], [10.03, 6.21, 13.75], [7.39, 6.21, 13.75], [8.71, 4.16, 13.98], [8.71, 1.87, 14.45], [5.71, 7.55, 14.67], [11.72, 7.55, 14.67], [2.18, 3.69, 14.67], [6.53, 3.69, 14.67], [4.35, 5.51, 14.86], [4.33, 3.19, 15.34], [2.99, 1.17, 15.73], [5.72, 1.2, 15.64], [8.71, 4.45, 16.3], [11.03, 6.35, 16.49], [6.41, 6.33, 16.51], [8.85, 0.44, 16.76], [5.61, 3.81, 17.26], [2.89, 3.55, 17.33], [4.4, 1.72, 17.62], [8.66, 7.1, 17.73], [10.05, 5.13, 18.1], [7.35, 5.08, 18.15], [6.91, 1.68, 18.06], [2.43, 1.43, 19.33], [8.91, 3.15, 19.13], [8.79, 0.76, 19.16], [11.3, 6.93, 19.35], [5.69, 6.47, 19.42], [5.01, 1.41, 19.85], [6.33, 3.94, 19.92], [2.65, 4.32, 19.85], [8.74, 5.7, 19.99], [0.15, 0.25, 33.65], [9.54, 6.66, 32.69], [0.88, 1.5, 32.67], [7.41, 0.27, 32.66], [11.02, 6.66, 31.57], [8.09, 1.53, 30.44], [3.77, 6.64, 30.43], [5.96, 0.26, 30.46], [8.84, 0.25, 29.35], [9.56, 6.64, 28.26], [0.88, 1.53, 28.25], [7.37, 0.26, 28.24], [11.02, 6.66, 27.14], [8.1, 1.54, 26.02], [3.78, 6.65, 26.02], [5.97, 0.27, 26.05], [8.83, 0.27, 24.92], [9.62, 6.63, 23.89], [0.87, 1.5, 23.74], [7.39, 0.28, 23.77], [11.14, 6.63, 22.68], [8.09, 1.5, 21.47], [3.77, 6.61, 21.38], [5.96, 0.17, 21.59], [4.5, 0.25, 33.65], [5.18, 6.66, 32.69], [5.23, 1.5, 32.67], [3.06, 0.27, 32.66], [6.67, 6.66, 31.57], [3.73, 1.53, 30.44], [8.13, 6.64, 30.43], [1.6, 0.26, 30.46], [4.49, 0.25, 29.35], [5.2, 6.64, 28.26], [5.24, 1.53, 28.25], [3.02, 0.26, 28.24], [6.67, 6.66, 27.14], [3.74, 1.52, 26.05], [8.14, 6.63, 26.05], [1.59, 0.27, 26.05], [4.5, 0.22, 24.95], [5.17, 6.66, 23.84], [5.23, 1.49, 23.86], [3.0, 0.26, 23.9], [6.59, 6.76, 22.7], [3.61, 1.51, 21.71], [8.17, 6.77, 21.87], [1.56, 0.2, 21.39], [2.33, 4.1, 33.65], [7.36, 2.81, 32.69], [3.05, 5.35, 32.67], [9.59, 4.12, 32.66], [8.84, 2.81, 31.57], [10.27, 5.39, 30.44], [1.59, 2.78, 30.43], [8.14, 4.11, 30.46], [11.02, 4.1, 29.35], [7.38, 2.79, 28.26], [3.06, 5.38, 28.25], [9.55, 4.12, 28.24], [8.85, 2.81, 27.14], [10.27, 5.38, 26.05], [1.6, 2.78, 26.03], [8.14, 4.12, 26.05], [11.0, 4.1, 24.94], [7.4, 2.78, 23.82], [3.08, 5.37, 23.87], [9.53, 4.07, 23.84], [8.85, 2.74, 22.6], [10.28, 5.3, 21.8], [10.25, 2.76, 21.38], [8.07, 4.13, 21.72], [6.68, 4.1, 33.65], [3.0, 2.81, 32.69], [7.41, 5.35, 32.67], [5.24, 4.12, 32.66], [4.49, 2.81, 31.57], [5.91, 5.39, 30.44], [5.95, 2.78, 30.43], [3.78, 4.11, 30.46], [6.67, 4.1, 29.35], [3.02, 2.79, 28.26], [7.42, 5.38, 28.25], [5.2, 4.12, 28.24], [4.49, 2.81, 27.14], [5.92, 5.38, 26.04], [5.96, 2.79, 26.03], [3.77, 4.12, 26.05], [6.69, 4.1, 24.92], [2.99, 2.78, 23.87], [7.41, 5.41, 23.86], [5.21, 4.08, 23.85], [4.45, 2.76, 22.77], [5.9, 5.39, 21.72], [5.95, 2.65, 21.74], [3.84, 4.12, 21.75]], "largest_force_eV_per_A": 0.019}, "run_times": ["structure search with the learned potential PET-MAD and D3 (160 atoms): 639 s on 16 vCPUs (AMD EPYC).", "r²SCAN+rVV10 relaxation of a slab in our DFT code, 7 runs (64 to 160 atoms): 72 to 467 s each on 16 vCPUs (AMD EPYC, Intel Xeon).", "r²SCAN+rVV10 single point of a slab in our DFT code, 7 runs (64 to 160 atoms): 64 to 753 s each on 16 vCPUs (AMD EPYC, Intel Xeon)."]}